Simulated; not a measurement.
{"formula": "TlSnVI6", "space_group": "P312", "property": "relaxed structure and formation energy", "method": {"name": "r²SCAN+U+rVV10 (U = 1 eV on V)", "program": "our DFT code", "known_error": "On oxides and halides with a U in our tests, it missed measured formation enthalpies by 0.03 eV per atom and volumes by 2% on average. Its competing phases and elements may have used any of our builds. Put on one zero, their energies agreed within 0.13 meV per atom in nine of ten, but about one magnetic run in fifty ended in another state."}, "notes": ["A learned potential took the relaxation's first steps, and DFT finished it. No distortion of lower symmetry was looked for, except any that an order of spins or orbitals brings, so the crystal may be unstable against one.", "The values with spin–orbit coupling rest on a further run, with no atom moved and the spins started along c. All the others leave it out. In our tests on six compounds, our DFT code and VASP differed by 0.01 eV per atom on average in the coupling's effect on the formation energy.", "The hull is built from a list of measured and predicted phases of these elements, in the same method. Most of those were relaxed by a learned potential and then loosely by DFT, which in a few left the potential's cell as it was.", "The energies of the metals with a U, and of O₂, F₂ and Cl₂, each have a shift that is fitted to measured formation enthalpies.", "Our list of phases has no other structure of this formula, so none was compared.", "Its gap is called direct or indirect in the zone of the magnetic cell, which is twice as large as the crystal's primitive cell and folds its bands.", "In our tests on five chlorides and bromides, the gap in r²SCAN with a U was up to 1.5 eV too narrow.", "r²SCAN+U+rVV10 can choose the wrong magnetic order, or give one to a crystal that really has none."], "caution": "Some of these results are doubtful; see the notes after them.", "values": {"formation_energy_eV_per_atom": -0.573, "energy_above_hull_meV_per_atom": 50, "band_gap_eV": 0.33, "gap_is_direct": false, "least_direct_gap_eV": 0.5, "density_g_per_cm3": 5.21, "volume_Å3_per_atom": 40.22, "magnetic_order": "antiferromagnetic", "kind_of_order_is_decided_in_this_method": true, "net_moment_μB_per_formula_unit": 0.0, "formation_energy_with_spin_orbit_eV_per_atom": -0.544, "band_gap_with_spin_orbit_eV": 0.28, "dimensions_of_bonding": 3, "is_polar": false, "nearest_neighbours_Å": {"V–I": 2.84, "Sn–I": 3.02, "Tl–I": 3.4}, "neighbours": {"Tl": "6 I at 3.40 Å [TlI₆ octahedron]", "Sn": "6 I at 3.02 Å [SnI₆ octahedron, angles 81 to 95°]", "V": "6 I at 2.84 Å [VI₆ octahedron, angles 87 to 95°]", "I": "1 V at 2.84 Å, 1 Sn at 3.02 Å (V–I–Sn 96°) and 1 Tl at 3.40 Å"}, "lowest_mixture_of_other_formulas": [{"formula": "VI2", "space_group": "P-3m1", "share_of_atoms": 0.333, "formation_energy_eV_per_atom": -0.774, "structure_is_from": "the Materials Project"}, {"formula": "TlSnI3", "space_group": "Cmcm", "share_of_atoms": 0.278, "formation_energy_eV_per_atom": -0.613, "structure_is_from": "the Materials Project"}, {"formula": "Tl2SnI6", "space_group": "P2_1/c", "share_of_atoms": 0.25, "formation_energy_eV_per_atom": -0.555, "structure_is_from": "Alexandria"}, {"formula": "SnI4", "space_group": "Pa-3", "share_of_atoms": 0.139, "formation_energy_eV_per_atom": -0.404, "structure_is_from": "the Materials Project"}], "energy_above_that_mixture_meV_per_atom": 50}, "structure": {"cell": {"a": 7.551, "c": 7.332}, "sites": [["Tl", "1a", 0, 0, 0], ["Sn", "1d", "1/3", "2/3", 0.5], ["V", "1f", "2/3", "1/3", 0.5], ["I", "6l", 0.3743, 0.0186, 0.728]], "relaxed_in": "r²SCAN+U+rVV10 (U = 1 eV on V)", "before_relaxation": {"source": "a calculated one from the Alexandria database", "space_group": "P312", "cell": {"a": 7.75, "c": 7.431}, "sites": [["Tl", "1a", 0, 0, 0], ["Sn", "1d", "1/3", "2/3", 0.5], ["V", "1f", "2/3", "1/3", 0.5], ["I", "6l", 0.3828, 0.0335, 0.7204]]}}, "notes_on_the_results": {"notes": ["Through its 6 I, Tl shares corners with 6 Sn and 6 V. Through its 6 I, Sn shares edges with 3 V, and corners with 6 Tl. Through its 6 I, V shares edges with 3 Sn, and corners with 6 Tl.", "The formation energy is relative to hcp Tl, grey Sn, V's fitted energy and solid I₂.", "Occupations of the d shells' natural orbitals, out of 1 for each spin, with U = 1 eV on V: V, majority 0.95 × 2, 0.93, 0.22 × 2 and minority 0.15 × 2, 0.04 × 3.", "The electrons with a U may settle in several states, and this is the lowest that a search found in this cell.", "Spin–orbit coupling changes the gap by at most a third, and on average narrows the direct gaps by under a third of the least one, so the bands are taken not to be inverted by it. Its band edges weren't searched for again with spin–orbit coupling, so its gap with that may be too wide."]}, "run_times": {"relaxation_and_ground_state": ["The learned potential PET-OMat, first guess at the structure, which DFT may not use (9 atoms): 10 s on 4 vCPUs (AMD EPYC).", "Our DFT code, r²SCAN+U+rVV10 single point, 8 runs (spin-polarised): from 25 s (18 atoms, 12 k-points, light settings) to 41 s (9 atoms, 3×3×3 k-mesh) on 4 vCPUs (Intel Xeon), summing to 4.2 min.", "Our DFT code, r²SCAN+U+rVV10 single point, 7 runs (spin-polarised): from 11 s (9 atoms, 192 k-points) to 85 s (36 atoms, 24 k-points, light settings) on 16 vCPUs, summing to 4.8 min.", "Our DFT code, r²SCAN+U+rVV10 search for the lowest filling of the orbitals, 2 runs (spin-polarised, light settings): 28 s (9 atoms, 2×2×2 k-mesh) and 33 s (18 atoms, 4 k-points) on 4 vCPUs (Intel Xeon).", "Our DFT code, r²SCAN+U+rVV10 relaxation, 4 runs (spin-polarised): from 29 s (9 atoms, 4×4×4 k-mesh, 7 steps) to 2.0 min (18 atoms, 196 k-points, 2 steps) on 16 vCPUs (Intel Xeon), summing to 3.8 min.", "Our DFT code, r²SCAN+U+rVV10 single point (9 atoms, 96 k-points, light settings): 68 s on 4 vCPUs (Intel Xeon).", "Our DFT code, r²SCAN+U+rVV10 single point with band energies, 4 runs (18 atoms, spin-polarised): from 32 s (196 k-points, bands at 12 k-points) to 3.3 min (196 k-points, bands at 39 k-points) on 16 vCPUs, summing to 6.3 min.", "Our DFT code, r²SCAN+U+rVV10+SOC single point with band energies (18 atoms, 32 k-points, bands at 12 k-points): 33 s on 16 vCPUs (AMD EPYC).", "Together these used 4.5 vCPU-hours."]}}